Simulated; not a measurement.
{"what": "Decomposition of Ru(dmbd)(CO)3 in the gas", "formula": "RuC9H10O3", "abbreviations": {"dmbd": "2,3-dimethylbutadiene, C6H10"}, "about": "The first step by which one uncharged molecule falls into two, in the gas, which competes with atomic layer deposition. Routes of several steps, chains of radicals, reactions between molecules and those on surfaces weren't searched, and any of them can be far faster. The molecule is a precursor, a co-reactant or a possible by-product of a cycle that deposits a conductor, and may never have been made. Formulas show which atoms are joined, and no multiple bonds.", "method": {"program": "The DFT code, in Gaussian basis sets, with all electrons and scalar relativity (X2C), but for the values that are marked as in plane waves.", "search": "The learned potential OrbMol-v2 searched each species' shapes, conformers and spins. It also ranked the breaking of every bond outside a ring, and the usual eliminations, in which an atom or group moves through a ring of up to six to another that then leaves. It sought the saddles of up to six with low products. DFT followed the loss of each ligand from a metal, and what the potential found likeliest of the rest. Retro-ene steps, those that break two bonds of a ring, and most within one alkyl group weren't searched.", "structures": "The lowest few forms of each low spin, and the saddles, were relaxed in PBE0-D3(BJ), which also gave the harmonic vibrations. That used x2c-TZVPPall on C and H, and the energies' basis on other atoms.", "energies": "Single points on those structures, each with a search for lower electronic states, in x2c-TZVPPall (quadruple zeta from K on) with added diffuse functions, and with no counterpoise correction. Open shells are unrestricted, and so is a singlet where that lowers it. Each species has the spin that is lowest in ωB97M-V, which is the main method, and a saddle has the molecule's. ωB97M(2) is a double hybrid, which can fail badly for a partly filled d shell.", "CCSD(T)": "On restricted Hartree–Fock orbitals, in x2c-TZVPPall, plus MP2's change on going to x2c-QZVPPall with added diffuse functions. Hf to Hg instead have cc-pwCVTZ-PP and cc-pwCVQZ-PP, with core potentials. The valence is correlated, with any shells just under it. It isn't extrapolated to a complete basis.", "plane_waves": "Four functionals that are used on metals' surfaces are shown for comparison, and enter no rate. They are PAW single points on the same structures and spins, with 10 Å or more between periodic images, and cutoffs centred on 510 or 570 eV. RPBE has no dispersion, and optB88-vdW is close kin to rev-vdW-DF2, so their agreement shows little.", "thermal_terms": "An ideal gas of rigid rotors with unscaled harmonic vibrations, in one conformer. The entropy of modes under about 100 cm⁻¹ is damped by Grimme's formula. All the methods share these terms, and the spin–orbit shift.", "charges_and_bond_orders": "Intrinsic charges come from the DFT code's own form of intrinsic atomic orbitals, and bond orders are Wiberg–Mayer indices in similar orbitals.", "rates": "A channel with a saddle has transition-state theory's rate, with no tunnelling. One without is a rough ceiling, as no path was calculated: the equilibrium constant, times the rate at which its products would rejoin at every collision of hard spheres 5 Å across. That ceiling and kT/h cap every channel. A barrier to rejoining, a change of spin or the need to line up can make the real rate lower by powers of ten. Each is then slowed to 100 Pa of N2 by Lindemann and Hinshelwood's formula, with strong collisions and harmonic states. They're forward rates alone, and an error of 10 kJ/mol changes one 8-fold at 300 °C. The shared entropies' error can be tenfold too, and isn't in the spread."}, "check_against_measurements": "On 25 measured binding enthalpies of neutral ligands (mostly CO on transition metals, and amines and ethers on group 13), ωB97M-V is off by a mean of 13 kJ/mol (12%), and misses the marks that were set beforehand. Against 5 measured rates of silanes' and aluminium alkyls' eliminations at high pressure, the rates were off by a mean factor of 18.1 in ωB97M-V, 19.8 in PBE0-D3(BJ) and 86.0 in r²SCAN-D4. As free-energy barriers, in ωB97M-V, 8 differences between them of over 0.2 eV (0.68 on average) were 29% off, and 100% had the right sign. So ωB97M-V missed our pass mark (tenfold, with differences under 50% off and 85% right in sign). No transition metal's rate was checked, nor the slowing at low pressure.", "searched": {"starts_of_the_molecule": 34, "channels_ranked_by_the_learned_potential": 7, "saddles_sought": 0, "saddles_that_it_found": 0}, "channels": [{"reaction": "Ru(dmbd)(CO)3 → Ru(dmbd)(CO)2 + CO", "how": "a ligand leaves the metal", "products_less_the_molecule": {"enthalpy_at_298_K_kJ_per_mol": {"ωB97M-V": 163.2, "PBE0-D3(BJ)": 181.5, "r²SCAN-D4": 186.3, "ωB97M(2)": 178.1, "CCSD(T)": 167.0}, "agreement": "They agree on its sign, and span 23 kJ/mol, or 14% of ωB97M-V's.", "the_same_in_plane_waves": {"rev-vdW-DF2": 179.7, "r²SCAN+rVV10": 189.0, "optB88-vdW": 175.4, "RPBE": 145.7}, "spin–orbit_shift_within_those_kJ_per_mol (self-consistent two-component PBE0's)": -0.2, "PBE0-D3(BJ)_entropy_at_298_K_and_1_bar_J_per_mol_K": 167}, "ceiling_on_the_forward_rate_at_300_°C": {"log10_per_s_in_100_Pa_of_N2": {"ωB97M-V": 3.8, "PBE0-D3(BJ)": 2.1, "r²SCAN-D4": 1.7, "ωB97M(2)": 2.4, "CCSD(T)": 3.4}, "in_ωB97M-V": {"at_high_pressure": {"log10_per_s": 3.8, "Arrhenius_energy_kJ_per_mol": 161, "log10_of_the_prefactor_per_s": 18.5}, "log10_of_the_share_of_10_Pa_of_this_reactant_that_this_step_alone_would_split_at_equilibrium": -1.1}}}, {"reaction": "Ru(dmbd)(CO)3 → Ru(CO)3 + dmbd", "how": "a ligand leaves the metal", "products_less_the_molecule": {"enthalpy_at_298_K_kJ_per_mol": {"ωB97M-V": 279.1, "PBE0-D3(BJ)": 277.6, "r²SCAN-D4": 276.2, "ωB97M(2)": 311.2, "CCSD(T)": 289.1}, "agreement": "They agree on its sign, and span 35 kJ/mol, or 13% of ωB97M-V's.", "the_same_in_plane_waves": {"rev-vdW-DF2": 266.9, "r²SCAN+rVV10": 286.6, "optB88-vdW": 257.5, "RPBE": 197.2}, "spin–orbit_shift_within_those_kJ_per_mol (self-consistent two-component PBE0's)": -0.1, "PBE0-D3(BJ)_entropy_at_298_K_and_1_bar_J_per_mol_K": 202}, "ceiling_on_the_forward_rate_at_300_°C": {"log10_per_s_in_100_Pa_of_N2": {"ωB97M-V": -5.0, "PBE0-D3(BJ)": -4.9, "r²SCAN-D4": -4.8, "ωB97M(2)": -7.9, "CCSD(T)": -5.9}, "in_ωB97M-V": {"at_high_pressure": {"log10_per_s": -5.0, "Arrhenius_energy_kJ_per_mol": 278, "log10_of_the_prefactor_per_s": 20.3}, "log10_of_the_share_of_10_Pa_of_this_reactant_that_this_step_alone_would_split_at_equilibrium": -5.3}}}], "these_channels_together": {"conditions": "10 Pa of the vapour in 100 Pa of N2. In ωB97M-V at 300 °C the fastest is Ru(dmbd)(CO)3 → Ru(dmbd)(CO)2 + CO, which has only a ceiling. It's for single molecules, with no oligomer counted.", "fastest_of_them_at_300_°C": "the same in every method", "log10_of_the_ceiling_on_the_forward_rate_per_s": {"100 °C": {"ωB97M-V": -4.2, "PBE0-D3(BJ)": -6.7, "r²SCAN-D4": -7.4, "ωB97M(2)": -6.2, "CCSD(T)": -4.7}, "200 °C": {"ωB97M-V": 0.7, "PBE0-D3(BJ)": -1.4, "r²SCAN-D4": -1.9, "ωB97M(2)": -1.0, "CCSD(T)": 0.2}, "300 °C": {"ωB97M-V": 3.8, "PBE0-D3(BJ)": 2.1, "r²SCAN-D4": 1.7, "ωB97M(2)": 2.4, "CCSD(T)": 3.4}, "400 °C": {"ωB97M-V": 5.7, "PBE0-D3(BJ)": 4.5, "r²SCAN-D4": 4.2, "ωB97M(2)": 4.8, "CCSD(T)": 5.5}}, "spread_across_methods_in_powers_of_ten": {"100 °C": 3.2, "200 °C": 2.6, "300 °C": 2.1, "400 °C": 1.6}, "°C_at_which_the_ceiling_on_the_forward_rate_reaches_0.01_per_s": {"ωB97M-V": 140, "PBE0-D3(BJ)": 185, "r²SCAN-D4": 200, "ωB97M(2)": 175, "CCSD(T)": 150}, "°C_at_which_Ru(dmbd)(CO)3 → Ru(dmbd)(CO)2 + CO_alone_would_split_1%_of_10_Pa_of_its_reactant_at_equilibrium": {"ωB97M-V": 235, "PBE0-D3(BJ)": 290, "r²SCAN-D4": 305, "ωB97M(2)": 280, "CCSD(T)": 245}}, "species": [{"species": "Ru(dmbd)(CO)3", "spin_in_ωB97M-V": "singlet", "spins_relaxed_in_DFT": ["singlet"], "in_PBE0-D3(BJ)": {"ligands": [{"ligand": "dmbd", "count": 1, "distances_Å": {"Ru–C": [2.182, 2.184, 2.199, 2.199]}, "summed_bond_order": 1.48, "intrinsic_charge_e": -0.37}, {"ligand": "CO", "count": 3, "distances_Å": {"Ru–C": [1.912]}, "summed_bond_order": 0.89, "intrinsic_charge_e": -0.1}], "centre's_charge_e": {"intrinsic": 0.65, "Bader": 0.78}, "dipole_moment_D": 3.04, "highest_filled_level_eV": -6.58, "orbital_gap_eV": 5.87, "zero_point_energy_kJ_per_mol": 445.9, "entropy_at_298_K_J_per_mol_K": 492, "atoms_Å": "Ru 0.000 0.000 0.000; C -1.484 0.341 1.565; H -2.460 0.448 1.109; H -1.485 -0.276 2.457; C -0.565 1.444 1.559; C 0.226 1.800 2.779; H -0.297 2.582 3.338; H 0.320 0.936 3.437; H 1.225 2.166 2.547; C -0.429 2.132 0.323; C -1.226 1.636 -0.763; H -2.271 1.399 -0.603; H -1.021 2.058 -1.740; C 0.518 3.275 0.127; H 0.025 4.210 0.409; H 0.802 3.360 -0.921; H 1.425 3.183 0.723; C 1.386 0.271 -1.289; O 2.197 0.465 -2.067; C 1.119 -1.070 1.121; O 1.767 -1.696 1.820; C -0.941 -1.408 -0.888; O -1.550 -2.219 -1.405"}}, {"species": "Ru(dmbd)(CO)2", "spin_in_ωB97M-V": "singlet", "spins_relaxed_in_DFT": ["singlet", "triplet"], "in_PBE0-D3(BJ)": {"ligands": [{"ligand": "dmbd", "count": 1, "distances_Å": {"Ru–C": [2.077, 2.172, 2.209, 2.212]}, "summed_bond_order": 1.76, "intrinsic_charge_e": -0.3}, {"ligand": "CO", "count": 1, "distances_Å": {"Ru–C": [1.889]}, "summed_bond_order": 1.0, "intrinsic_charge_e": -0.11}, {"ligand": "CO", "count": 1, "distances_Å": {"Ru–C": [1.876]}, "summed_bond_order": 1.06, "intrinsic_charge_e": -0.12}], "centre's_charge_e": {"intrinsic": 0.53, "Bader": 0.69}, "atoms_Å": "Ru 0.000 0.000 0.000; C -1.719 1.094 -0.403; H -1.458 2.051 -0.845; H -2.541 0.607 -0.917; C -1.672 0.922 1.034; C -2.800 0.279 1.779; H -3.499 1.041 2.137; H -3.357 -0.390 1.122; H -2.470 -0.295 2.644; C -0.484 1.389 1.651; C 0.526 1.974 0.839; H 0.269 2.665 0.045; H 1.480 2.178 1.312; C -0.188 1.090 3.090; H -0.646 1.855 3.724; H 0.885 1.114 3.274; H -0.575 0.123 3.412; C 1.092 0.126 -1.537; O 1.636 0.310 -2.525; C -0.828 -1.604 -0.511; O -1.376 -2.560 -0.820"}}, {"species": "CO", "spin_in_ωB97M-V": "singlet", "in_PBE0-D3(BJ)": {"bond_lengths_Å": {"C–O": [1.12]}, "atoms_Å": "C 0.000 0.000 0.000; O -1.112 0.001 -0.160"}}, {"species": "Ru(CO)3", "spin_in_ωB97M-V": "singlet", "spins_relaxed_in_DFT": ["singlet", "triplet"], "other_low_spins'_electronic_energies_over_it_kJ_per_mol": {"triplet": {"ωB97M-V": 30.9, "PBE0-D3(BJ)": 32.8, "r²SCAN-D4": 33.7, "ωB97M(2)": 53.0}}, "in_PBE0-D3(BJ)": {"ligands": [{"ligand": "CO", "count": 1, "distances_Å": {"Ru–C": [1.799]}, "summed_bond_order": 1.38, "intrinsic_charge_e": 0.01}, {"ligand": "CO", "count": 2, "distances_Å": {"Ru–C": [1.917]}, "summed_bond_order": 0.94, "intrinsic_charge_e": -0.09}], "centre's_charge_e": {"intrinsic": 0.17, "Bader": 0.53}, "atoms_Å": "Ru 0.000 0.000 0.000; C 1.602 0.596 0.563; O 2.620 0.991 0.909; C 0.914 -1.406 -0.930; O 1.481 -2.322 -1.303; C -0.750 0.625 1.651; O -1.107 0.837 2.713"}}, {"species": "dmbd", "spin_in_ωB97M-V": "singlet", "in_PBE0-D3(BJ)": {"bond_lengths_Å": {"C–H": [1.08, 1.09], "C–C": [1.34, 1.47, 1.5]}, "atoms_Å": "C 0.000 0.000 0.000; H 1.030 0.186 0.273; H -0.170 -0.546 -0.920; C -1.025 0.416 0.749; C -2.434 0.131 0.325; H -2.962 -0.460 1.077; H -3.000 1.055 0.185; H -2.448 -0.422 -0.613; C -0.808 1.158 2.001; C -1.833 1.574 2.750; H -1.663 2.120 3.670; H -2.863 1.387 2.478; C 0.601 1.443 2.426; H 1.129 2.033 1.673; H 1.167 0.518 2.565; H 0.615 1.995 3.364"}}], "relaxed_again_in_plane_waves": {"method": "From the same search, relaxed in rev-vdW-DF2 with the spin held, and with vibrations by finite differences. Its entropy is harmonic, at 1 bar, with softer modes raised to 50 cm⁻¹.", "species": [{"species": "Ru(dmbd)(CO)3", "in_rev-vdW-DF2": {"spin": "singlet", "entropy_at_298_K_J_per_mol_K": 519, "wavenumbers_cm⁻¹_(imaginary_as_negative)": "50 65 68 75 80 85 157 164 187 197 318 349 374 386 425 433 442 445 450 463 473 495 497 519 550 568 607 712 770 797 900 907 922 975 976 990 1018 1020 1171 1248 1318 1366 1370 1404 1428 1430 1447 1452 1463 1469 1967 1978 2038 2937 2937 3003 3004 3032 3033 3035 3040 3108 3108"}}]}, "run_times": ["search over shapes, conformers and spins, with the learned potential OrbMol-v2, 5 runs (2 to 23 atoms): 9 to 258 s each on 4 vCPUs (AMD EPYC, Intel Xeon).", "rev-vdW-DF2 relaxations and vibrations in plane waves, in the DFT code (23 atoms): 1,043 s on 16 vCPUs (AMD EPYC).", "single points in four functionals in plane waves, in the DFT code, 2 runs (23 atoms): 76 to 108 s each on 16 vCPUs (AMD EPYC).", "PBE0-D3(BJ) relaxations and vibrations, in the DFT code (23 atoms): 223 s on 16 vCPUs (AMD EPYC).", "single points in four functionals, with PBE0's charges and bond orders, in the DFT code (23 atoms): 191 s on 16 vCPUs (AMD EPYC).", "survey of the ways to fall apart, with the learned potential OrbMol-v2 (23 atoms): 149 s on 4 vCPUs (AMD EPYC).", "PBE0 single points without and with spin–orbit coupling, in the DFT code, 2 runs (21 to 23 atoms): 19 to 25 s each on 8 vCPUs (AMD EPYC).", "CCSD(T) in a triple-zeta basis, and MP2 in a quadruple-zeta one, in the DFT code, 2 runs (21 to 23 atoms): 36 to 42 s each on one H200.", "PBE0-D3(BJ) relaxations and vibrations, in the DFT code (21 atoms): 639 s on 8 vCPUs (AMD EPYC).", "single points in four functionals, with PBE0's charges and bond orders, in the DFT code (21 atoms): 407 s on 8 vCPUs (AMD EPYC).", "single points in four functionals in plane waves, in the DFT code, 4 runs (2 to 21 atoms): 57 to 227 s each on 8 vCPUs (AMD EPYC).", "PBE0-D3(BJ) relaxations and vibrations, in the DFT code, 3 runs (2 to 16 atoms): 9 to 2,728 s each on 4 vCPUs (AMD EPYC).", "single points in four functionals, with PBE0's charges and bond orders, in the DFT code, 4 runs (2 to 16 atoms): 7 to 179 s each on 4 vCPUs (AMD EPYC).", "PBE0 single points without and with spin–orbit coupling, in the DFT code, 3 runs (2 to 16 atoms): 4 to 14 s each on 4 vCPUs (AMD EPYC).", "CCSD(T) in a triple-zeta basis, and MP2 in a quadruple-zeta one, in the DFT code (2 atoms): 4 s on 4 vCPUs (AMD EPYC).", "CCSD(T) in a triple-zeta basis, and MP2 in a quadruple-zeta one, in the DFT code, 2 runs (7 to 16 atoms): 42 to 66 s each on 16 vCPUs (AMD EPYC)."]}